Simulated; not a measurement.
{"formula": "AgAlGeO4", "space_group": "I-4", "property": "shifts of the vibrations at Γ with pressure", "method": {"name": "harmonic modes at Γ, from force constants by perturbation theory in r²SCAN, in cells with 2% less and more volume, with the shape and atoms relaxed", "program": "The DFT code, with our own scripts for the modes and their slopes", "known_error": "In our tests on 14 insulators without moments, half of 62 measured slopes, all under 10 cm⁻¹ per GPa, were met within 0.4, and nine in ten within 1.1."}, "notes": ["A Grüneisen parameter is −d ln ν/d ln V, and a slope is that times the frequency over the bulk modulus, both at zero pressure and 0 K.", "In our tests, two codes' Grüneisen parameters differed by up to 0.15 for lines above 170 cm⁻¹, and mostly by up to 0.4 for those from 90 to 150, and none under 90 was compared. For a line near 90 cm⁻¹ that pressure softens fast, they were −5.9 and −4.4.", "Polar modes are taken at their transverse frequencies.", "The remaining notes are on the crystal's structure and ground state.", "r²SCAN puts Cu's and Ag's filled d levels too high, so such a compound's gap is typically 0.8 to 1.5 eV too narrow, and can close."], "values": {"highest_mode_slope_cm-1_per_GPa": 3.0, "highest_mode_gruneisen_parameter": 0.27, "least_gruneisen_parameter_of_modes_from_50_cm-1": -0.59, "modes": [{"frequency_cm-1": 72, "symmetry": "B", "allowed_in": "Raman and infrared", "gruneisen_parameter": 3.2, "slope_cm-1_per_GPa": 3.0, "kinetic_energy_and_motion": "Ag 60%, O 17%, Ge 15%"}, {"frequency_cm-1": 95, "symmetry": "E", "allowed_in": "Raman and infrared", "gruneisen_parameter": 0.2, "slope_cm-1_per_GPa": 0.2, "kinetic_energy_and_motion": "Ag 51%, O 26%, Ge 21%"}, {"frequency_cm-1": 204, "symmetry": "E", "allowed_in": "Raman and infrared", "gruneisen_parameter": 1.99, "slope_cm-1_per_GPa": 5.2, "kinetic_energy_and_motion": "O 84%"}, {"frequency_cm-1": 302, "symmetry": "B", "allowed_in": "Raman and infrared", "gruneisen_parameter": -0.59, "slope_cm-1_per_GPa": -2.2, "kinetic_energy_and_motion": "O 69%, Ge 31%"}, {"frequency_cm-1": 304, "symmetry": "A", "allowed_in": "Raman", "gruneisen_parameter": -0.07, "slope_cm-1_per_GPa": -0.3, "kinetic_energy_and_motion": "O 100%"}, {"frequency_cm-1": 338, "symmetry": "E", "allowed_in": "Raman and infrared", "gruneisen_parameter": 0.31, "slope_cm-1_per_GPa": 1.3, "kinetic_energy_and_motion": "O 45%, Ge 29%, Al 26%"}, {"frequency_cm-1": 381, "symmetry": "B", "allowed_in": "Raman and infrared", "gruneisen_parameter": 0.57, "slope_cm-1_per_GPa": 2.8, "kinetic_energy_and_motion": "O 64%, Al 33%"}, {"frequency_cm-1": 423, "symmetry": "A", "allowed_in": "Raman", "gruneisen_parameter": 1.73, "slope_cm-1_per_GPa": 9.3, "kinetic_energy_and_motion": "O 100%"}, {"frequency_cm-1": 553, "symmetry": "B", "allowed_in": "Raman and infrared", "gruneisen_parameter": 0.97, "slope_cm-1_per_GPa": 6.9, "kinetic_energy_and_motion": "O 44%, Al 39%, Ge 17%"}, {"frequency_cm-1": 583, "symmetry": "E", "allowed_in": "Raman and infrared", "gruneisen_parameter": 0.93, "slope_cm-1_per_GPa": 6.9, "kinetic_energy_and_motion": "Al 44%, O 40%, Ge 15%"}, {"frequency_cm-1": 834, "symmetry": "B", "allowed_in": "Raman and infrared", "gruneisen_parameter": 0.41, "slope_cm-1_per_GPa": 4.4, "kinetic_energy_and_motion": "O 83%; stretches Ge–O and Al–O"}, {"frequency_cm-1": 849, "symmetry": "E", "allowed_in": "Raman and infrared", "gruneisen_parameter": 0.57, "slope_cm-1_per_GPa": 6.2, "kinetic_energy_and_motion": "O 82%; stretches Ge–O and Al–O"}, {"frequency_cm-1": 885, "symmetry": "A", "allowed_in": "Raman", "gruneisen_parameter": 0.27, "slope_cm-1_per_GPa": 3.0, "kinetic_energy_and_motion": "O 100%; stretches Ge–O and Al–O"}], "bulk_modulus_GPa": 79, "percent_change_of_axes_for_1_percent_of_volume": {"a": 0.3, "c": 0.41}}, "structure": {"cell": {"a": 5.059, "c": 7.82}, "sites": [["Ag", "2a", 0, 0, 0], ["Al", "2b", 0, 0, 0.5], ["Ge", "2c", 0, 0.5, 0.25], ["O", "8g", 0.1417, 0.2533, 0.3764]], "relaxed_in": "r²SCAN", "starting_structure": "a calculated one from the Alexandria database"}, "ground_state": {"method": "r²SCAN", "program": "dft", "energy_above_hull_meV_per_atom": 63, "magnetic_order": "none"}, "notes_on_the_results": {"notes": ["A separate calculation of its harmonic spectrum, by frozen waves, found no imaginary mode at its own wavevectors."]}, "run_times": {"this_property": ["r²SCAN relaxation in a fixed cell, 7 runs (7 atoms, 432 k-points): from 6 s (2 steps) to 11 s (4 steps) on 16 vCPUs (AMD EPYC), summing to 60 s.", "r²SCAN DFPT Γ-point phonons with their ground state, 3 runs (7 atoms, 144 k-points): 14 to 20 s each on 16 vCPUs (Intel Xeon), summing to 48 s.", "Together these used 29 vCPU-minutes."]}}